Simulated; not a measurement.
{"material": "amorphous SiO₂/largely crystalline HfO₂ with an oxide layer of 75% Sc and 25% Nb", "family": "dipole layers between amorphous silica and largely crystalline hafnia", "design": {"dopant": "Sc", "codopant": "Nb", "share": 25}, "added_cations_1e14_per_cm2": {"Nb": 1.81, "Sc": 5.44}, "method": "Learned potentials made this structure. NEP89 quenched the two films, and PET-MAD relaxed them, and then, with every mass set to 25 u, melted the middle of the stack at 5000 K, held it at 3200 K for 4.5 ps, cooled it to 1400 K in 9 ps and then to 100 K, and relaxed it. r²SCAN at 500 eV (PAW, Γ point, dipole correction) then relaxed it for up to 12 steps, towards 0.12 eV/Å. Atoms tagged 0 stayed where the potentials put them, and those tagged 2 moved as one body. The undoped stacks' and crystalline oxides' values were calculated beforehand in the DFT code, with the same PAW files. A threshold shift is the vacuum step of a blank, which is the same stack with a layer of HfO₂, less this stack's.", "check_against_measurements": "This method missed its check: for six elements, differences between mean shifts were 0.32 V off, where 0.25 was allowed and predicting no change gives 0.44. That supports a large change's direction, and not its size. The other quantities are unchecked. No measured shift was compared for Nb. Measured with Sc alone, in other stacks: −0.05 V for a whole film of its oxide, with fixed charge taken out (Adachi et al., ECS Transactions 11(4), 157, 2007).", "limits": "There is no silicon channel, gate metal or fixed charge, and the layer was put at the interface by hand. The potentials have no explicit long-range electrostatics. PET-MAD's energies favour large dipoles more than r²SCAN's do, so it probably exaggerates differences between layers. The slab's free faces can set its gap. The melt's height is fixed by an assumed volume for each oxide, which the added thickness mostly repeats.", "note": "This is one small glass. Its step scatters from glass to glass by 0.6 to 1.2 V, depending on the layer, so only the mean of many is a prediction. A state's shares are as the DFT code divides it among the atoms, and another division would give other shares.", "zero_of_the_shifts": "The blank only adds HfO₂ to HfO₂, which should shift nothing, yet its vacuum step lies 0.26 ± 0.05 V from that of the stack with no layer, for an unknown cause. So the zero of these shifts is unsure by about that much, and those from the blank were mostly more negative than the measured ones. This layer's mean shift is negative from the blank and positive from the stack with no layer, so the calculation doesn't show which way it moves a threshold.", "threshold_shift_of_all_cells_V": {"mean": -0.209, "standard_error": 0.058, "cells": 128, "mean_from_the_stack_with_no_layer": 0.055}, "r2SCAN": {"vacuum_step_hafnia_less_silica_eV": -0.603, "slab_gap_eV": 3.511, "highest_filled_state_shares": {"O": 0.95, "Si": 0.0, "Hf": 0.05, "Nb": 0.0, "Sc": 0.0}, "lowest_empty_state_shares": {"O": 0.36, "Si": 0.01, "Hf": 0.07, "Nb": 0.53, "Sc": 0.03}, "threshold_shift_V": -0.281, "largest_force_left_eV_per_angstrom": 0.075, "dopants": {"Nb": {"effective_coordination_number": 4.18, "oxygen_bond_angstrom": 1.873, "share_of_its_oxygens_on_Si": 0.44, "share_of_its_oxygens_on_Hf": 0.33}, "Sc": {"effective_coordination_number": 4.8, "oxygen_bond_angstrom": 2.062, "share_of_its_oxygens_on_Si": 0.32, "share_of_its_oxygens_on_Hf": 0.45}}, "Si_O_Si_bridges": 43, "oxygens_on_one_Si": 10, "O_O_bonds": 0}, "structure_from_the_learned_potentials": {"cell_angstrom": [10.5, 10.5, 29.0], "elements": "O Si O O O O Si O O O Si O O Si O O Si Si Si O O Si O O O Si Si O Si O O O Si O O Si Si O O Si O Si O Si O O O O Si Si O O Si O O Si O O Si O O O O O O O Si O O O Si O O O Hf O O O O O Hf O O Hf O O Hf O O O Hf O O O Hf O O O Hf O Hf O O O O O O O O O O O Hf O O Hf Hf Hf O O Hf O O Hf Hf Hf Hf Hf Hf Hf O O O Hf Hf Hf O O O O O O Hf O O Nb Sc O O O Sc Sc O O O Sc O Sc O O O O Sc O Nb O", "tags": "0100100010110011011101001011001101001001100010000001001000010111011011111122122211121122122121122121112221121222221121222221212221111111211112121111111111111111111111", "positions_angstrom": [[7.891, 5.193, 6.589], [9.305, 2.021, 10.801], [6.822, 0.282, 8.318], [1.609, 0.13, 8.269], [2.066, 1.146, 10.465], [0.536, 1.276, 6.148], [8.693, 3.921, 7.253], [8.406, 7.182, 8.29], [3.885, 9.352, 12.425], [0.491, 7.145, 8.182], [8.8, 4.764, 10.318], [7.852, 1.792, 10.114], [2.058, 3.404, 5.639], [9.74, 7.282, 9.229], [9.76, 6.056, 10.293], [7.141, 9.185, 10.217], [4.563, 2.6, 8.527], [2.29, 5.052, 11.843], [4.755, 5.344, 13.834], [7.233, 4.986, 10.604], [5.439, 8.671, 8.022], [0.847, 5.935, 14.158], [3.94, 5.146, 5.5], [1.858, 6.798, 5.909], [2.657, 5.496, 10.318], [4.308, 0.776, 6.199], [6.328, 6.13, 11.291], [1.878, 7.253, 14.443], [6.03, 9.64, 9.172], [7.02, 7.79, 6.116], [6.254, 0.083, 12.532], [3.909, 1.354, 12.264], [7.302, 1.797, 8.585], [9.593, 8.517, 10.317], [4.41, 7.724, 5.754], [0.564, 7.515, 6.586], [8.214, 8.634, 11.301], [9.622, 7.086, 5.958], [4.414, 2.258, 5.45], [3.057, 2.245, 11.192], [9.756, 1.133, 12.002], [1.221, 1.483, 9.071], [6.127, 2.892, 8.625], [3.434, 6.524, 6.236], [5.928, 5.544, 12.747], [3.928, 3.719, 7.573], [5.436, 10.142, 5.841], [4.317, 1.161, 7.79], [8.194, 6.815, 6.71], [3.628, 3.622, 5.984], [8.135, 2.38, 7.301], [4.865, 4.08, 14.798], [0.884, 2.815, 6.568], [3.536, 6.479, 7.846], [10.21, 1.639, 9.492], [1.424, 10.497, 6.647], [8.848, 4.271, 8.814], [2.868, 0.084, 5.911], [5.616, 8.594, 6.405], [9.43, 3.594, 11.229], [0.703, 9.109, 6.328], [7.426, 7.265, 11.673], [3.458, 5.408, 12.875], [4.897, 10.33, 10.191], [10.112, 3.799, 6.48], [3.991, 2.77, 10.014], [3.56, 6.652, 9.538], [1.507, 2.741, 8.084], [5.085, 6.525, 10.264], [8.557, 9.358, 12.713], [4.844, 10.484, 11.825], [2.859, 8.034, 9.983], [1.465, 4.172, 17.744], [8.427, 8.837, 17.836], [10.133, 0.487, 22.021], [8.386, 9.871, 21.734], [8.205, 6.132, 17.651], [6.634, 9.549, 23.545], [8.384, 7.147, 21.542], [8.381, 1.898, 21.534], [9.175, 7.8, 16.056], [0.121, 7.031, 17.53], [7.416, 8.759, 15.287], [4.883, 8.402, 23.123], [10.169, 5.99, 19.8], [4.309, 3.295, 18.02], [1.382, 8.403, 23.126], [1.382, 4.625, 21.736], [5.06, 0.738, 17.77], [4.882, 9.872, 21.731], [8.382, 3.149, 23.12], [6.749, 5.979, 19.907], [8.383, 4.622, 21.734], [6.519, 3.218, 19.601], [8.47, 7.366, 19.428], [3.134, 1.856, 23.49], [3.137, 7.108, 23.498], [5.017, 8.671, 17.785], [6.633, 5.736, 22.025], [8.478, 1.002, 14.639], [10.098, 10.335, 17.884], [3.346, 0.666, 19.754], [4.88, 4.624, 21.735], [6.63, 7.108, 23.493], [6.632, 1.857, 23.488], [3.183, 5.805, 19.81], [5.166, 5.855, 17.917], [4.879, 7.149, 21.538], [2.795, 6.78, 17.119], [4.88, 1.898, 21.534], [10.129, 1.855, 23.493], [1.382, 9.873, 21.733], [3.132, 0.487, 22.019], [1.379, 7.151, 21.544], [10.128, 9.447, 15.867], [8.302, 2.007, 19.502], [8.384, 8.401, 23.125], [3.25, 4.983, 18.054], [3.131, 9.549, 23.546], [1.379, 1.9, 21.536], [4.881, 3.149, 23.12], [10.134, 9.548, 23.549], [10.13, 7.106, 23.502], [1.152, 7.657, 19.355], [10.132, 5.739, 22.028], [10.13, 5.008, 17.759], [1.381, 3.151, 23.122], [6.634, 0.486, 22.018], [3.131, 5.739, 22.027], [6.654, 9.883, 18.194], [1.478, 4.683, 14.921], [8.831, 3.71, 18.639], [6.604, 0.656, 19.858], [6.807, 4.648, 18.182], [5.009, 7.29, 19.408], [4.918, 1.945, 19.413], [6.632, 4.297, 23.548], [3.198, 8.37, 19.52], [6.689, 8.491, 19.67], [9.875, 0.786, 19.747], [10.053, 8.63, 19.791], [10.132, 4.296, 23.55], [3.362, 9.891, 18.169], [3.131, 4.297, 23.55], [0.962, 5.711, 12.525], [7.112, 10.294, 14.253], [10.18, 0.106, 13.569], [3.087, 1.921, 15.726], [1.399, 9.467, 18.137], [10.483, 1.544, 16.993], [2.242, 9.353, 11.289], [4.99, 2.479, 16.004], [9.938, 6.556, 14.679], [1.399, 9.776, 13.002], [8.057, 0.903, 17.735], [1.214, 2.89, 15.82], [4.672, 6.743, 14.762], [8.641, 2.329, 16.271], [3.17, 9.515, 15.861], [0.951, 1.453, 14.403], [5.808, 0.739, 15.135], [9.752, 3.929, 16.116], [2.633, 0.485, 14.343], [2.18, 3.41, 11.826], [3.244, 7.648, 15.57], [6.844, 3.28, 16.695]]}, "structure_after_r2SCAN": {"cell_angstrom": [10.5, 10.5, 29.0], "elements": "O Si O O O O Si O O O Si O O Si O O Si Si Si O O Si O O O Si Si O Si O O O Si O O Si Si O O Si O Si O Si O O O O Si Si O O Si O O Si O O Si O O O O O O O Si O O O Si O O O Hf O O O O O Hf O O Hf O O Hf O O O Hf O O O Hf O O O Hf O Hf O O O O O O O O O O O Hf O O Hf Hf Hf O O Hf O O Hf Hf Hf Hf Hf Hf Hf O O O Hf Hf Hf O O O O O O Hf O O Nb Sc O O O Sc Sc O O O Sc O Sc O O O O Sc O Nb O", "tags": "0100100010110011011101001011001101001001100010000001001000010111011011111122122211121122122121122121112221121222221121222221212221111111211112121111111111111111111111", "positions_angstrom": [[7.891, 5.193, 6.589], [9.31, 1.946, 10.766], [6.822, 0.282, 8.318], [1.609, 0.13, 8.269], [2.086, 1.191, 10.452], [0.536, 1.276, 6.148], [8.693, 3.921, 7.253], [8.406, 7.182, 8.29], [4.023, 9.531, 12.49], [0.491, 7.145, 8.182], [8.884, 4.7, 10.332], [7.844, 1.824, 10.099], [2.058, 3.404, 5.639], [9.74, 7.282, 9.229], [9.775, 6.038, 10.273], [7.087, 9.112, 10.215], [4.563, 2.6, 8.527], [2.292, 5.08, 11.687], [4.691, 5.37, 13.7], [7.321, 4.826, 10.663], [5.439, 8.671, 8.022], [0.872, 5.978, 13.909], [3.94, 5.146, 5.5], [1.858, 6.798, 5.909], [2.642, 5.405, 10.141], [4.308, 0.776, 6.199], [6.359, 5.959, 11.255], [1.881, 7.294, 14.218], [6.03, 9.64, 9.172], [7.02, 7.79, 6.116], [6.445, 0.276, 12.225], [3.981, 1.461, 12.205], [7.302, 1.797, 8.585], [9.541, 8.495, 10.315], [4.41, 7.724, 5.754], [0.564, 7.515, 6.586], [8.164, 8.532, 11.273], [9.622, 7.086, 5.958], [4.414, 2.258, 5.45], [3.06, 2.306, 11.167], [9.648, 0.934, 11.889], [1.221, 1.483, 9.071], [6.127, 2.892, 8.625], [3.434, 6.524, 6.236], [5.955, 5.357, 12.704], [3.928, 3.719, 7.573], [5.436, 10.142, 5.841], [4.317, 1.161, 7.79], [8.194, 6.815, 6.71], [3.628, 3.622, 5.984], [8.135, 2.38, 7.301], [4.583, 4.176, 14.743], [0.884, 2.815, 6.568], [3.536, 6.479, 7.846], [10.197, 1.573, 9.44], [1.424, 10.497, 6.647], [8.848, 4.271, 8.814], [2.868, 0.084, 5.911], [5.616, 8.594, 6.405], [9.562, 3.509, 11.19], [0.703, 9.109, 6.328], [7.395, 7.152, 11.615], [3.491, 5.543, 12.633], [4.845, 10.334, 10.146], [10.112, 3.799, 6.48], [4.0, 2.818, 10.0], [3.632, 6.549, 9.499], [1.507, 2.741, 8.084], [5.144, 6.314, 10.192], [8.448, 9.193, 12.735], [4.952, 10.623, 11.767], [3.032, 7.95, 10.002], [1.51, 4.051, 17.321], [8.662, 8.787, 17.51], [10.235, 0.299, 21.517], [8.487, 9.683, 21.23], [8.245, 6.06, 17.165], [6.735, 9.361, 23.042], [8.486, 6.959, 21.038], [8.483, 1.71, 21.03], [9.164, 7.742, 15.714], [0.117, 6.968, 17.055], [7.268, 8.975, 15.398], [4.984, 8.214, 22.619], [10.249, 5.788, 19.282], [4.387, 3.166, 17.638], [1.484, 8.215, 22.622], [1.483, 4.437, 21.232], [5.145, 0.612, 17.281], [4.984, 9.684, 21.227], [8.484, 2.96, 22.616], [6.826, 5.836, 19.42], [8.485, 4.434, 21.23], [6.634, 3.087, 19.116], [8.592, 7.258, 18.979], [3.236, 1.668, 22.986], [3.239, 6.919, 22.995], [4.98, 8.518, 17.253], [6.734, 5.548, 21.521], [8.484, 1.013, 14.372], [10.213, 10.31, 17.407], [3.427, 0.584, 19.3], [4.982, 4.436, 21.231], [6.731, 6.92, 22.99], [6.733, 1.668, 22.984], [3.265, 5.651, 19.307], [5.219, 5.738, 17.416], [4.98, 6.961, 21.035], [2.754, 6.748, 16.855], [4.982, 1.71, 21.03], [10.231, 1.667, 22.989], [1.484, 9.685, 21.229], [3.234, 0.299, 21.515], [1.481, 6.963, 21.04], [10.133, 9.384, 15.377], [8.355, 1.848, 19.011], [8.486, 8.213, 22.621], [3.312, 4.841, 17.546], [3.233, 9.361, 23.042], [1.481, 1.712, 21.032], [4.983, 2.96, 22.616], [10.236, 9.36, 23.046], [10.232, 6.918, 22.998], [1.284, 7.508, 18.895], [10.234, 5.55, 21.524], [10.208, 4.924, 17.274], [1.482, 2.963, 22.618], [6.736, 0.297, 21.514], [3.233, 5.551, 21.523], [6.74, 9.681, 17.497], [1.568, 4.75, 14.646], [8.882, 3.518, 17.999], [6.716, 0.487, 19.338], [6.863, 4.56, 17.722], [5.062, 7.156, 18.904], [5.058, 1.78, 18.957], [6.733, 4.109, 23.044], [3.288, 8.282, 19.132], [6.75, 8.328, 19.023], [9.974, 0.659, 19.243], [10.203, 8.406, 19.463], [10.234, 4.108, 23.046], [3.414, 9.799, 17.777], [3.232, 4.109, 23.046], [0.964, 5.77, 12.284], [7.142, 10.342, 14.017], [10.3, -0.034, 13.447], [3.098, 1.842, 15.417], [1.462, 9.351, 17.705], [10.578, 1.5, 16.5], [2.469, 9.408, 11.116], [4.985, 2.407, 15.687], [9.907, 6.518, 14.334], [1.453, 9.646, 12.699], [8.132, 0.802, 17.233], [1.266, 2.833, 15.365], [4.718, 6.819, 14.519], [8.69, 2.383, 15.921], [3.169, 9.523, 15.542], [1.095, 1.399, 13.943], [5.679, 0.739, 14.654], [9.847, 3.899, 15.59], [2.81, 0.425, 14.019], [2.179, 3.449, 11.809], [3.267, 7.664, 15.339], [6.847, 3.243, 16.188]]}, "run_times": ["melt and quench of 2 cells with the learned potential PET-MAD, 64 runs (166 atoms): 2,977 to 4,756 s each on 4 vCPUs (AMD EPYC, Intel Xeon).", "r²SCAN relaxation, 128 runs (166 atoms): 106 to 1,069 s each on 16 vCPUs (AMD EPYC, Intel Xeon).", "HSE06 single point, 4 runs (166 atoms): 467 to 502 s each on 16 vCPUs (AMD EPYC)."]}